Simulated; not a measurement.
{"formula": "VNCl4", "space_group": "P-1", "property": "Bader charges", "method": {"name": "r²SCAN+U+rVV10 (U = 1 eV on V), with Bader's analysis of the density", "program": "our DFT code", "known_error": "In our tests on over 100 crystals, our DFT code's and VASP's mean charges of an element differed by 0.01 e in the median, and by about 0.3 e at most, in perchlorates, where our DFT code's match a calculation with all the electrons."}, "notes": ["Sites are numbered by element in the order of the structure's list, and are given only where an element's atoms differ by 0.05 e or more.", "A Bader charge is not an oxidation state: in a salt it's usually smaller, and in an alloy it also counts how the atoms share the space.", "Our own script averages the atoms' charges, and gives any maximum of the density on a bond between two like atoms of a non-metal or metalloid to those atoms.", "The remaining notes are on the crystal's structure and ground state.", "In our tests on five chlorides and bromides, the gap in r²SCAN with a U was up to 1.5 eV too narrow."], "values": {"mean_charges_e": {"V": 1.93, "N": -0.72, "Cl": -0.3}, "charges_of_unlike_sites_e": {"Cl1": -0.55, "Cl2": -0.5, "Cl3": 0.4, "Cl4": -0.56}, "mean_basin_volumes_Å3": {"V": 8.1, "N": 14.2, "Cl": 27.8}}, "structure": {"cell": {"a": 5.886, "b": 7.061, "c": 7.564, "alpha": 108.3, "beta": 95.29, "gamma": 112.06}, "sites": [["V", "2i", 0.2348, -0.0012, 0.3457], ["N", "2i", 0.4085, 0.148, 0.2408], ["Cl", "2i", 0.0181, 0.2058, 0.4471], ["Cl", "2i", 0.0571, 0.2681, 0.909], ["Cl", "2i", 0.4008, 0.6924, 0.8404], ["Cl", "2i", 0.4529, 0.7742, 0.3443]], "relaxed_in": "r²SCAN+U+rVV10 (U = 1 eV on V)", "starting_structure": "a calculated one from the Materials Project"}, "ground_state": {"method": "r²SCAN+U+rVV10", "program": "our DFT code", "energy_above_hull_meV_per_atom": 329, "magnetic_order": "none"}, "run_times": {"this_property": ["Our DFT code, r²SCAN+U+rVV10 single point with Bader charges (12 atoms, 160 k-points): 21 s on 16 vCPUs (AMD EPYC)."]}}